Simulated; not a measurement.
{"formula": "CuMnTiS4", "space_group": "Imma", "property": "magnetic ground state among collinear orders", "method": {"name": "r²SCAN", "program": "dft", "known_error": "On metals of V to Ni other than oxides and halides in our tests, it told rightly whether a magnet has a net moment or is an antiferromagnet in 82 of 96, made strong magnets' net moments 14% too large on average, and gave moments to 13 of 22 that have no magnetic order. Its competing phases and elements may have used any of our builds. Put on one zero, their energies agreed within 0.13 meV per atom in nine of ten, but about one magnetic run in fifty ended in another state."}, "notes": ["The moments are spins alone, and a site's is that within a sphere whose radius is about 0.4 of its atom's shortest bond.", "A label such as S1 counts that element's sites, in the structure's order.", "The polarisation is averaged over about 0.1 eV.", "Moments that are too large can reverse the polarisation's sign, as they do in iron.", "In our tests r²SCAN made most magnetic metals' net moments too large, a few by over half. A weak moment can be several times too large, and even a large one may not be real.", "Without a U, r²SCAN can turn an insulating sulfide or selenide with moments into a metal, as r²SCAN did GaV₄S₈ in our tests, though most such metals had no gap in HSE06 either."], "caution": "Some of these results are doubtful; see the notes after them.", "values": {"magnetic_order": "ferromagnetic", "kind_of_order_is_decided_in_this_method": true, "net_moment_μB_per_formula_unit": 4.0, "magnetisation_T": 0.37, "site_moments_μB": {"Cu": -0.09, "Mn": 3.71, "Ti": 0.24, "S1": -0.05, "S2": -0.05}, "spin_polarisation_at_fermi_level_percent": 94, "list_of_orders": [{"order": "parallel spins", "energy_meV_per_magnetic_atom": 0}, {"order": "spins opposed in all of the Mn–Mn pairs at 3.57 Å, all at 6.08 Å and none at 7.02 Å", "energy_meV_per_magnetic_atom": 28}, {"order": "spins opposed in none of the Mn–Mn pairs at 3.57 Å, 1/4 at 6.08 Å and half at 7.02 Å", "energy_meV_per_magnetic_atom": 31}, {"order": "spins opposed in half of the Mn–Mn pairs at 3.57 Å, half at 6.08 Å and none at 7.02 Å", "energy_meV_per_magnetic_atom": 44}]}, "structure": {"cell": {"a": 7.018, "b": 7.142, "c": 9.919}, "sites": [["Cu", "4e", 0, 0.25, 0.6255], ["Mn", "4a", 0, 0, 0], ["Ti", "4c", 0.25, 0.25, 0.25], ["S", "8h", 0, 0.0115, 0.245], ["S", "8i", 0.2388, 0.25, 0.0064]], "relaxed_in": "r²SCAN", "starting_structure": "a calculated one, made by putting other elements into a structure from the Materials Project or the Crystallography Open Database and relaxing it with the learned potential PET-OMat"}, "ground_state": {"method": "r²SCAN", "program": "dft", "energy_above_hull_meV_per_atom": 3}, "notes_on_the_results": {"notes": ["By their coarse meshes of k-points, the list's energies can be several meV off.", "This is the lowest state found from 11 collinear starts. The list's distances and energies, per Mn, are from rougher runs with fewer k-points, on the structure relaxed from parallel spins. With the two compared states relaxed and with the full k-points, the best other state lies 22 meV per Mn higher. The list leaves out further states, from +65 up."]}}